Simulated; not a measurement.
{"formula": "HgZnSe2", "space_group": "I-42d", "property": "point defect", "of": {"defect": "Se on Hg's site"}, "method": {"name": "r²SCAN+rVV10 supercell at one k-point, searched from several starting structures in PBEsol, corrected for its size, and set against HSE06's band edges", "program": "VASP 6.6.1, with our DFT code for the band edges and the permittivity, and pydefect 0.10.1 for the correction"}, "caution": "Some of these results are doubtful; see the notes after them.", "structure": {"cell": {"a": 5.914, "c": 11.631}, "sites": [["Hg", "4a", 0, 0, 0], ["Zn", "4b", 0, 0, 0.5], ["Se", "8d", 0.2815, 0.25, 0.125]], "relaxed_in": "r²SCAN+rVV10", "starting_structure": "a calculated one from the Alexandria database"}, "values": {"host_band_gap_eV": 1.0, "stable_charges": [2, 1, 0], "further_charges_may_be_stable": true, "transition_levels": [{"charges": "+2/+1", "above_valence_band_eV": 0.02, "below_conduction_band_eV": 0.98}, {"charges": "+1/0", "above_valence_band_eV": 0.29, "below_conduction_band_eV": 0.71}], "formation_energy_with_fermi_level_at_valence_band_top_eV": {"+2": 1.07, "+1": 1.09, "0": 1.38}, "formation_energy_with_fermi_level_in_mid_gap_eV": 1.38, "growth_for_these_energies": {"favours_the_defect": "most", "chemical_potentials_from_elements_at_0_K_eV": {"Se": 0.0, "Hg": -0.51}, "in_equilibrium_with": ["the phases into which the crystal would decompose, in its place", "elemental Se", "solid HgSe from the Materials Project"]}, "opposite_growth": {"chemical_potentials_from_elements_at_0_K_eV": {"Se": -0.51, "Hg": 0.0}, "in_equilibrium_with": ["the phases into which the crystal would decompose, in its place", "elemental Hg", "solid HgSe from the Materials Project"], "adds_to_formation_energy_eV": 1.01}, "unpaired_electrons": {"+2": 0, "+1": 1, "0": 0}, "capture_of_a_carrier": {"charge_before": 1, "captures": "electron", "zero_phonon_line_eV": 0.71, "relaxation_energy_eV": 0.43, "mean_phonon_energy_meV": 19, "huang_rhys_factor": 22.4, "classical_barrier_to_nonradiative_capture_eV": 0.05, "emission_peak_if_radiative_eV": null, "emission_width_at_300_K_eV": null}}, "ground_state": {"method": "r²SCAN+rVV10", "program": "our DFT code", "energy_above_hull_meV_per_atom": 17, "magnetic_order": "none"}, "notes_on_the_results": {"notes": ["Charges from +4 to 0 were calculated, in a supercell of 48 atoms whose images lie 11.0 Å apart. There, at one mean-value k-point, away from Γ, VASP relaxed 18 defect structures with PBEsol, and then, with r²SCAN+rVV10, the best at each charge that the defect held. A relaxation stops, often at its first step in the second functional, once it is predicted to gain under 4 meV more in the first or 8 meV in the second, and that gain is counted. One that runs out of steps may have up to 50 meV left. The size correction (after Kumagai and Oba) uses a static permittivity of 14.5 to 17.3 by axis, from our DFT code's perturbation theory with r²SCAN. That functional gives this crystal a direct gap of only 0.48 eV, so the permittivity is a rough one, from a coarse k-mesh that avoids the points of high symmetry.", "Aligned by the mean electrostatic potential, HSE06's valence-band top lies 0.28 eV below r²SCAN+rVV10's, and its conduction-band bottom 0.29 eV above r²SCAN+rVV10's, whose gap is 0.44 eV with the supercell's settings. These values leave out spin–orbit coupling, which narrows the ground state's gap by 0.08 eV. Unless it is said below, a deep level stays put while those edges move, so its depth changes by that edge's shift.", "At a charge of +2, it has 4 Se at 2.55 to 2.68 Å, where Hg had 4 Se at 2.66 Å. At a charge of +1, with one unpaired electron and 76% of the atoms' spin on two Se, it has 3 Se at 2.49 to 2.65 Å, where Hg had 4 Se at 2.66 Å (of which 1 Se is now 3.09 Å away), and lies 0.5 Å off the site. At a charge of 0, it has 3 Se at 2.49 to 2.66 Å, where Hg had 4 Se at 2.66 Å (of which 1 Se is now 3.38 Å away), and lies 0.9 Å off the site.", "These energies put the crystal 17 meV per atom above its competing phases of other formulas, which is within the functional's error, so it is taken as level with them, which narrows the chemical potentials' range or fixes them.", "At a charge of +1 the defect can capture an electron from the conduction-band bottom, which frees 0.71 eV. The atoms then move, by 4.1 amu^½ Å in mass-weighted distance, and give 0.43 eV to phonons, so the emission peaks at 0.28 eV. Of that relaxation, 0.10 eV is the correction for the cell's size, mostly for the ions' polarisation beyond it. The motion and its forces are only those within the cell. By the forces that set off that motion, the phonons' mean energy is 19 meV, and so the Huang–Rhys factor is 22. That makes the band 0.21 eV wide at half its height in the cold, and 0.36 eV at 300 K. The two states' parabolas cross 0.05 eV up, which is the classical barrier to capture without light. Any error in HSE06's gap passes into these energies. Stiff modes rule the phonons' mean energy, so the Huang–Rhys factor is a lower bound. By these energies so much of what the capture frees goes to phonons that it would hardly give light, so its peak and width are only for information. In our tests in GaN, this method's emission peaks were 0.15 to 0.9 eV too low.", "No run was made at a negative charge, since the search stops where PBEsol shows no level of the defect's own for more electrons, so such a state isn't ruled out. That near the valence-band top, and at so high a charge, (+2/+1) may not lie in the gap at all, given the error of the correction for the cell's size.", "The level (+2/+1) lies inside r²SCAN's own valence band, and would leave the gap if it moved with that edge to HSE06's. Only the nearest neighbours are listed, so longer bonds may be left out.", "The remaining notes are on the crystal's structure and ground state.", "Only estimates put some other structures of this formula higher, so one may still be lower. They rest partly on a stored DFT result in our DFT code's r²SCAN, shifted by a fit to the scale of our DFT code's r²SCAN+rVV10, and partly on a structure that a learned potential relaxed, and DFT didn't.", "In r²SCAN+rVV10, a gap as narrow as this crystal's is often half the real one, or less."], "on_the_method": {"known_error": "This sort of defect wasn't checked systematically, but donors' levels deeper than 0.1 eV were 0.4 eV from measured ones on average, and anion vacancies' 0.6 eV; formation energies were 0.5 eV off for Schottky and Frenkel pairs, nearly all in halides, and a like calculation of neutral oxygen vacancies was 0.8 eV off."}}, "run_times": {"this_property": ["Our DFT code, r²SCAN single point, 2 runs (8 atoms): 8 s (75 k-points) and 15 s (200 k-points) on 4 vCPUs (AMD EPYC).", "Our DFT code, r²SCAN single point with band energies, 2 runs (8 atoms, 147 k-points): 8 s (bands at 3 k-points) and 23 s (bands at 70 k-points) on 4 vCPUs (AMD EPYC).", "Our DFT code, HSE06 single point (8 atoms, 75 k-points): 44 s on 16 vCPUs (Intel Xeon).", "Our DFT code, r²SCAN single point with band energies (8 atoms, 5×5×5 k-mesh, bands at 4 k-points): 14 s on 4 vCPUs (Intel Xeon).", "Our DFT code, r²SCAN DFPT permittivity and Born charges with their ground state (8 atoms, 75 k-points): 23 min on 4 vCPUs (Intel Xeon).", "Our DFT code, r²SCAN DFPT Γ-point phonons with their ground state (8 atoms, 75 k-points): 12 min on 16 vCPUs (Intel Xeon).", "pydefect, finite-size charge corrections, 16 runs: 2 to 3 s each on 4 vCPUs, summing to 33 s.", "Its runs, timed or not, include those on the perfect crystal, and any on an element, but not those behind its hull of competing phases."]}}